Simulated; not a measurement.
{"formula": "Co2Al2Si", "space_group": "P-3m1", "property": "surface energy and work function", "of": {"face": "(0 0 0 1)", "termination": "Al, with Co at 1.07 Å beneath it as cut"}, "method": {"name": "r²SCAN on a slab", "program": "dft", "known_error": "In our r²SCAN tests, work functions were 0.2 eV too low on average and up to 0.7 (37 faces of 16 crystals), and five elements' mean surface energies within 21% of measurement; compounds' are untested."}, "notes": ["The slab has no spin, so any moment that Co would take up at the face is left out.", "The surface stress is rough: in our test on one face of a metal, it went from 0.8 to 1.9 N/m with the mesh and the thickness.", "The cut breaks 23.2 Al–Al (2.64 Å) and 15.5 Co–Al (2.48 Å) bonds per nm², for the two new faces together.", "The slab is bare and stoichiometric. A learned potential (PET-OMat) chose its cut and starting positions, from which r²SCAN relaxed it. A reconstruction may have been missed, and no other thickness was tried.", "The remaining notes are on the crystal's structure and ground state.", "r²SCAN puts the magnetic metals Cr, Fe and Co too low in energy beside many of their compounds, so one that has been made can seem unstable, most of all where that element is among its competing phases."], "values": {"surface_energy_J_per_m2": 1.99, "work_function_eV": 4.41, "tensile_surface_stress_averaged_over_directions_N_per_m": 3.0, "outer_atoms_move_out_from_slab_middle_A": {"Al": -0.03}}, "structure": {"cell": {"a": 3.86, "c": 4.907}, "sites": [["Co", "2d", "1/3", "2/3", 0.1381], ["Al", "2d", "1/3", "2/3", 0.6444], ["Si", "1a", 0, 0, 0]], "relaxed_in": "r²SCAN", "starting_structure": "a calculated one from the Alexandria database", "slab": {"atoms": 15, "thickness_A": 14.7, "surface_cell": {"a": 3.86, "b": 3.86, "gamma": 120.0}}}, "ground_state": {"method": "r²SCAN", "program": "dft", "energy_above_hull_meV_per_atom": 31, "magnetic_order": "none"}, "run_times": {"this_property": ["The learned potential PET-OMat, first guess at the structure, which DFT may not use (5 atoms): 12 s on 4 vCPUs (Intel Xeon).", "The learned potential PET-OMat, screening and relaxations of candidate slabs, 3 runs (at most 112 atoms): from 33 s (1 face) to 2.5 min (12 faces) on 16 vCPUs (AMD EPYC), summing to 3.8 min.", "r²SCAN relaxation in a fixed cell (15 atoms, 100 k-points, cell with vacuum, 5 steps): 23 s on 4 vCPUs (Intel Xeon 6975P-C).", "r²SCAN relaxation in a fixed cell, 3 runs (cell with vacuum): from 35 s (30 atoms, 60 k-points, 4 steps) to 87 s (50 atoms, 40 k-points, 5 steps) on 16 vCPUs (AMD EPYC), summing to 2.7 min.", "r²SCAN single point, 4 runs: from 10 s (5 atoms, 14×14×14 k-mesh) to 2.2 min (5 atoms, 4,704 k-points) on 4 vCPUs (Intel Xeon), summing to 3.9 min.", "r²SCAN single point, 4 runs: from 26 s (10 atoms, 1,680 k-points) to 80 s (50 atoms, 84 k-points, cell with vacuum) on 16 vCPUs (AMD EPYC), summing to 3.2 min.", "Together these used 2.9 vCPU-hours.", "These runs were for 4 cuts of its faces together."]}}